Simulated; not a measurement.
{"formula": "Ta4W3", "space_group": "Cm", "property": "Bader charges", "method": {"name": "r²SCAN, with Bader's analysis of the density", "program": "our DFT code", "known_error": "In our tests on over 100 crystals, our DFT code's and VASP's mean charges of an element differed by 0.01 e in the median, and by about 0.3 e at most, in perchlorates, where our DFT code's match a calculation with all the electrons."}, "notes": ["Sites are numbered by element in the order of the structure's list, and are given only where an element's atoms differ by 0.05 e or more.", "A Bader charge is not an oxidation state: in a salt it's usually smaller, and in an alloy it also counts how the atoms share the space.", "Our own script averages the atoms' charges, and gives any maximum of the density on a bond between two like atoms of a non-metal or metalloid to those atoms.", "Electrons between the atoms, as in an electride, count as an atom's unless the density has a maximum there.", "The values leave out spin–orbit coupling."], "structure": {"cell": {"a": 10.271, "b": 3.221, "c": 7.266, "beta": 98.2}, "sites": [["Ta", "2a", 0, 0, 0], ["Ta", "2a", 0.14, 0, 0.4317], ["Ta", "2a", 0.2801, 0, 0.8462], ["Ta", "2a", 0.7203, 0, 0.1451], ["W", "2a", 0.4274, 0, 0.2875], ["W", "2a", 0.5655, 0, 0.7122], ["W", "2a", 0.8603, 0, 0.568]], "relaxed_in": "r²SCAN", "starting_structure": "a calculated one from the Alexandria database"}, "values": {"mean_charges_e": {"Ta": 0.42, "W": -0.56}, "charges_of_unlike_sites_e": {"Ta1": 0.4, "Ta2": 0.59, "Ta3": 0.42, "Ta4": 0.26, "W1": -0.64, "W2": -0.61, "W3": -0.42}, "mean_basin_volumes_Å3": {"Ta": 15.9, "W": 18.4}}, "ground_state": {"method": "r²SCAN", "program": "our DFT code", "energy_above_hull_meV_per_atom": 15, "magnetic_order": "none"}, "run_times": {"this_property": ["Our DFT code, r²SCAN single point with Bader charges (7 atoms, 800 k-points): 46 s on 16 vCPUs (Intel Xeon)."]}}